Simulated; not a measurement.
{"formula": "LaRhIr2Al4", "space_group": "R-3m", "property": "plasma frequency and Fermi velocity", "method": {"name": "r²SCAN", "program": "The DFT code and BoltzTraP2 26.3.1", "known_error": "In our tests on 28 metals, its plasma frequencies missed the measured ones by 13% in the median and were mostly too high, most of all in the magnets Fe and FeSn, at 1.7 and 2.6 times the measured."}, "notes": ["BoltzTraP2 interpolated the bands from 438 irreducible k-points. The sums over the Fermi surface are at 300 K, without spin–orbit coupling. The plasma frequency is Drude's, unscreened. All electrons are taken to have one mean free path λ, which isn't calculated. Correlations that make electrons heavier are left out."], "values": {"plasma_frequency_eV": 4.15, "rms_fermi_velocity_1e5_m_per_s": 5.74, "resistivity_times_mean_free_path_1e-16_ohm_m2": 17.6, "lowest_plasma_frequency_eV": 2.17, "highest_plasma_frequency_eV": 4.85, "resistivity_times_mean_free_path_along_best_axis_1e-16_ohm_m2": 13.1, "resistivity_times_mean_free_path_along_worst_axis_1e-16_ohm_m2": 58.3}, "structure": {"cell": {"a": 4.208, "c": 27.189}, "sites": [["La", "3a", 0, 0, 0], ["Rh", "3b", 0, 0, 0.5], ["Ir", "6c", 0, 0, 0.2312], ["Al", "6c", 0, 0, 0.1338], ["Al", "6c", 0, 0, 0.4094]], "relaxed_in": "r²SCAN", "starting_structure": "a calculated one from the Alexandria database"}, "ground_state": {"method": "r²SCAN", "program": "dft", "energy_above_hull_meV_per_atom": 50, "magnetic_order": "none"}, "notes_on_the_results": {"notes": ["The plasma frequency is 4.85 eV in the ab plane and 2.17 along c, with a root mean square of 4.15. On their own k-mesh, these sums have 0.35 states per eV and atom at the Fermi level.", "The resistivity times λ is 13.1 × 10⁻¹⁶ Ω m² in the ab plane and 58.3 along c, with a harmonic mean of 17.6."]}, "run_times": {"this_property": ["r²SCAN single point with band energies (8 atoms, 392 k-points, bands at 66 k-points): 9 s on 4 vCPUs (AMD EPYC).", "r²SCAN single point with band energies, 4 runs (8 atoms, 392 k-points): from 6 s (bands at 169 k-points) to 12 s (bands at 320 k-points) on 16 vCPUs (AMD EPYC), summing to 37 s.", "BoltzTraP2, band interpolation and Boltzmann transport, 3 runs (8 atoms, 5 bands): from 6 s (66 irreducible k-points) to 7 s (438 irreducible k-points) on 4 vCPUs (AMD EPYC), summing to 19 s.", "Together these used 12 vCPU-minutes."]}}